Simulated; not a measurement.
{"formula": "MgGa2Sn", "space_group": "P4/mmm", "property": "Mössbauer parameters", "of": {"nucleus": "119Sn"}, "method": {"name": "r²SCAN", "program": "dft", "known_error": "In our tests its isomer shifts missed 27 measured ones by 0.12 mm/s on average, and its splittings were typically a quarter off, and too large for tin(II)."}, "notes": ["The parameters are for atoms at rest. Velocities are for the γ ray of 23.87 keV. The splitting has the sign of eQVzz, for the excited level's tabulated quadrupole moment Q of −132 mb (Stone, IAEA, INDC(NDS)-0833, 2021).", "The isomer shift is against CaSnO₃ or SnO₂, from the density at the nucleus by a straight line that is fitted to the measured shifts of 27 sites. How well it ranks similar crystals hasn't been tested.", "Spin–orbit coupling is left out, which can move the gradients at and beside Sn. In our tests it moved some heavy elements' by next to nothing, and Bi's in Bi₂Se₃ by over half.", "The remaining notes are on the crystal's structure and ground state.", "r²SCAN puts grey tin, the reference for Sn, about 0.1 eV per atom too far below white tin, the metal (against the real difference in Mehl et al., arXiv:2010.07168). So a metal's formation energy can be about 0.1 eV too high for each Sn atom, as our fit to measured intermetallics also finds, with a wide scatter. That changes its energy above the hull only where elemental Sn is a competing phase."], "structure": {"cell": {"a": 4.447, "c": 4.157}, "sites": [["Mg", "1a", 0, 0, 0], ["Ga", "2e", 0, 0.5, 0.5], ["Sn", "1c", 0.5, 0.5, 0]], "relaxed_in": "r²SCAN", "starting_structure": "a calculated one from the Alexandria database"}, "values": {"sites": {"Sn": {"isomer_shift_mm_per_s": 2.41, "quadrupole_splitting_mm_per_s": -0.36, "Vzz_1e21_V_per_m2": 4.29, "asymmetry": 0, "Vzz_axis": "along c"}}}, "ground_state": {"method": "r²SCAN", "program": "dft", "energy_above_hull_meV_per_atom": 146, "magnetic_order": "none"}, "notes_on_the_results": {"notes": ["By Löwdin's projections, Sn's valence shell holds 1.46 s and 2.66 p electrons, of which the p orbital along the axis of Vzz holds 0.78 electrons, and the two across it 0.94 each on average. These counts move charge from anions to cations, so they compare only between sites with like neighbours, and to about 0.03 electron. In our tests an imbalance of under 0.2 electron followed the gradient poorly. In a few test crystals an s electron was worth about +3.6 mm/s of shift, and a p electron −0.4."]}, "run_times": {"this_property": ["r²SCAN single point with electric field gradients (4 atoms, 12,274 k-points): 15 s on 16 vCPUs (AMD EPYC).", "r²SCAN single point with electric field gradients (4 atoms, 4,536 k-points): 22 s on 4 vCPUs (AMD EPYC).", "r²SCAN single point (4 atoms, 2,592 k-points): 19 s on 4 vCPUs (AMD EPYC).", "Together these used 6.7 vCPU-minutes."]}}